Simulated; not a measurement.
{"formula": "ZnSc4N3", "space_group": "P6_3/mmc", "property": "orbital make-up of the electronic states", "method": {"name": "r²SCAN, with Löwdin's projections of the states", "program": "our DFT code", "known_error": "In our tests on 61 crystals, our DFT code and VASP agreed within 0.05 eV on a centre and 1 point on a share nine times in ten, but another choice of orbitals often changes a share by 10 to 60% of itself, and typically moves a centre by 0.1 eV, or by 0.3 for an early metal's d and 0.7 for a metal's p."}, "notes": ["Our DFT code projects the states on free atoms' orbitals, made orthogonal by Löwdin's method, and our own script averages over energy, so counts and shares are approximate.", "A shell's centre is the mean energy of the middle 80% of its filled states, over all its element's atoms, and its marks are the means around their 10% and 90% points. Its count includes its share of the bonds, so a formally empty shell has one too.", "What a shell has below the lowest energy that is counted, as in the 2s bands of N, O and F, is left out, so its count can be short.", "In our tests against measurement (in arXiv:1505.05245 and arXiv:2007.11150), r²SCAN put the d states of Zn and Cd 1.6 to 3.2 eV too high.", "Energies are from the Fermi level, and states are counted down to −12 eV, or −17 for Zn 3d. A shell may have gaps between its marks, so its centre is a mean and needn't be a level. Weight in a distant band can pull a mark far out, and the centre too.", "Densities of states are of both spins, and are converged to about 5%, except beside narrow peaks and in dips. Those at the Fermi level are averaged over about 0.1 eV, so beside a steep edge they take in its tail.", "The rest of the states lies in shells that aren't named, such as most elements' outer s, or in no orbital, as between the atoms. Most metals' empty p shells aren't projected on, so their neighbours' counts and shares take in part of that weight.", "The d shell of Sc is wide enough to take in part of the neighbours' states, so its weight in the filled states and at the Fermi level can be too high."], "caution": "The crystal's structure or ground state is in some doubt; see the notes after the results.", "values": {"filled_shells": {"Zn 3d": {"electrons_per_atom": 10.0, "centre_eV": -6.89, "lower_mark_eV": -7.1, "upper_mark_eV": -6.7}, "Sc 3d": {"electrons_per_atom": 1.6, "centre_eV": -3.04, "lower_mark_eV": -5.1, "upper_mark_eV": -0.3}, "N 2p": {"electrons_per_atom": 4.3, "centre_eV": -3.86, "lower_mark_eV": -5.2, "upper_mark_eV": -2.9}}, "states_at_the_fermi_level_per_eV_per_atom": 0.38, "mean_states_per_eV_per_atom_in_ranges_from_the_fermi_level": {"−1.5 to 0 eV": 0.25, "−0.3 to 0 eV": 0.33, "0 to 0.3 eV": 0.31, "0 to 1.5 eV": 0.36}, "shares_at_the_fermi_level_percent": {"Sc 3d": 74, "N 2p": 3, "the rest": 23}, "states_at_the_fermi_level_per_eV_per_atom_of_its_element": {"Zn 3d": 0.008, "Sc 3d": 0.57, "N 2p": 0.031}}, "structure": {"cell": {"a": 3.19, "c": 24.659}, "sites": [["Zn", "2c", "1/3", "2/3", 0.25], ["Sc", "4e", 0, 0, 0.1547], ["Sc", "4f", "1/3", "2/3", 0.0514], ["N", "2a", 0, 0, 0], ["N", "4f", "1/3", "2/3", 0.6071]], "relaxed_in": "r²SCAN", "starting_structure": "a calculated one from the Open Quantum Materials Database"}, "ground_state": {"method": "r²SCAN", "program": "our DFT code", "energy_above_hull_meV_per_atom": 68, "magnetic_order": "ferromagnetic", "kind_of_order_is_decided_in_this_method": false}, "notes_on_the_results": {"notes": ["Within 1.5 eV of the Fermi level the density of states, per eV and atom and averaged over about 0.1 eV, is highest (0.57) at +0.90 eV. It stays above half of that from +0.63 to +1.38 eV. Unaveraged, it is under 0.002, as in a gap or a very light band, from about −1.54 to −1.34 eV.", "The remaining notes are on the crystal's structure and ground state.", "DFT often gives a metal weak moments that the real one lacks, so this one's may not be real."]}, "run_times": {"this_property": ["Our DFT code, r²SCAN single point with density of states (16 atoms, 507 k-points, 1,728-point k-mesh for the density of states, spin-polarised): 53 s on 16 vCPUs (AMD EPYC)."]}}